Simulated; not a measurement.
{"material": "amorphous Si₆₅Mg₃₅ oxynitride with 56% N", "nominal_atomic_percent": {"Mg": 15.29, "N": 31.54, "O": 24.78, "Si": 28.4}, "how_its_cells_were_made": "The learned potential PET-MAD-S 1.6 cooled 6 melts of about 99 atoms (starting temperature 3800 to 4000 K) at 83 to 87 K/ps, with its pressure corrected to DFT's, to 45% of their starting temperature, and then to 300 K in a few ps. VASP, in r²SCAN+rVV10 without spin, then relaxed each glass's atoms and volume at 0 K. Springs kept the hot anions from pairing. So fast a quench leaves more disorder than a real glass has, and the composition may really crystallise or unmix.", "cell": "Number 3 of 6. One cell's values scatter about the glass's.", "atoms_in_the_cell": {"Mg": 15, "N": 32, "O": 25, "Si": 29}, "structure": {"method": "A learned potential's quench, last relaxed in r²SCAN+rVV10 by our DFT code.", "cubic_cell_side_angstrom": 10.543, "positions_angstrom": {"Mg": [[4.85, 2.25, 9.58], [9.23, 1.09, 3.19], [6.62, 8.79, 0.96], [1.31, 2.82, 7.76], [8.73, 10.09, 9.42], [7.69, 6.05, 8.22], [10.28, 4.56, 2.13], [0.42, 3.78, 4.88], [1.88, 2.17, 0.72], [6.85, 4.98, 0.16], [5.82, 7.65, 6.03], [2.62, 7.66, 6.86], [0.46, 6.83, 4.37], [3.92, 0.64, 6.96], [8.63, 8.98, 4.56]], "N": [[4.6, 8.39, 9.04], [4.27, 6.45, 7.02], [5.99, 10.39, 2.12], [4.57, 0.34, 8.94], [8.86, 7.69, 8.94], [7.35, 6.06, 6.18], [1.05, 4.63, 8.9], [8.61, 1.6, 9.79], [0.86, 1.54, 9.48], [10.45, 0.99, 1.42], [0.03, 6.26, 0.02], [8.22, 0.45, 5.42], [7.94, 7.16, 1.13], [2.18, 2.28, 4.69], [3.17, 3.72, 2.64], [1.94, 0.9, 7.15], [5.14, 5.24, 1.28], [8.21, 4.71, 2.08], [6.4, 6.04, 3.64], [8.97, 6.92, 3.86], [3.31, 3.78, 7.71], [9.51, 7.96, 6.18], [6.28, 9.17, 4.69], [5.16, 4.19, 5.6], [3.02, 6.15, 9.46], [3.62, 9.52, 3.5], [4.97, 2.0, 3.67], [10.45, 2.13, 6.07], [3.29, 3.42, 10.45], [7.27, 3.46, 4.65], [8.64, 4.49, 9.28], [5.66, 1.3, 6.15]], "O": [[8.06, 2.57, 7.36], [6.42, 3.27, 9.38], [1.94, 7.79, 5.01], [1.36, 9.3, 2.04], [10.11, 5.36, 5.67], [7.52, 2.01, 2.49], [9.43, 9.71, 2.96], [10.49, 3.44, 0.49], [3.64, 6.3, 3.29], [10.3, 9.83, 8.1], [1.3, 10.29, 4.8], [6.92, 9.64, 9.8], [2.06, 9.58, 9.15], [6.44, 9.49, 7.2], [2.78, 1.13, 2.18], [5.97, 6.08, 9.17], [9.83, 9.02, 0.4], [2.63, 4.97, 5.3], [1.1, 5.25, 3.33], [5.23, 2.44, 1.15], [3.54, 9.66, 0.71], [3.51, 9.35, 6.19], [5.36, 7.93, 2.26], [9.69, 3.05, 3.43], [0.95, 7.4, 8.08]], "Si": [[8.91, 6.47, 5.56], [2.82, 10.01, 2.1], [3.84, 4.82, 6.48], [4.25, 3.85, 1.27], [4.55, 6.7, 8.74], [10.41, 9.87, 1.7], [2.83, 4.42, 9.18], [5.1, 6.3, 2.57], [6.59, 10.49, 5.79], [2.7, 5.04, 3.64], [1.31, 6.34, 9.3], [7.93, 6.31, 2.67], [1.14, 0.21, 8.46], [9.23, 7.46, 0.05], [5.77, 9.65, 8.7], [5.93, 1.48, 2.32], [3.59, 9.65, 9.65], [10.18, 4.65, 9.89], [5.73, 2.62, 5.1], [8.84, 1.77, 6.23], [1.31, 1.19, 5.61], [9.96, 8.18, 7.76], [7.93, 2.92, 8.98], [8.09, 3.43, 3.16], [10.07, 1.78, 10.54], [6.56, 5.03, 5.06], [2.6, 9.25, 4.85], [3.27, 2.2, 3.45], [5.35, 9.32, 3.27]]}}, "density": {"method": "The volume that VASP's r²SCAN+rVV10 gave after the learned potential's quench.", "known_error": "It was 4% from the measured density (root mean square) in 45 oxide glasses and dense films.", "g_per_cm3": 2.87}, "thermal_conductivity": {"method": "Calculated by the harmonic theory of Allen and Feldman, in r²SCAN+rVV10 without spin, by our plane-wave PAW DFT code. That relaxed the cell's atoms again at its volume, to 0.003 eV/Å, and found its force constants by perturbation theory, at 500 eV and Γ. They were interpolated to 4×4×4 wavevectors, with the long-ranged forces of the Born charges. A mode's diffusivity sums its couplings to the others by the heat flux, and we gave that sum's delta function a Gaussian's standard deviation of 1.6 meV, which is four spacings of the lower half of the modes. The modes have Bose–Einstein statistics, and the structure is frozen at every temperature. Anharmonicity, the long free paths of sound waves, any electrons' heat and a film's interfaces are left out.", "known_error": "It usually reads low, and it failed its check on films. For about 55 bulk oxide glasses at room temperature, it gave a median 0.8 of the measured value, and 0.65 to 1.1 for eight in ten. About a quarter of those were measured as diffusivities, which we multiplied by our own heat capacities. For 19 oxide and nitride films the median was 0.8 too, but that range was 0.5 to 1.6, and it predicted the changes between one laboratory's films no better than assuming none. In–Zn and In–Ga–Zn oxides read 0.45 to 0.75, and no oxide of Hf or Zr could be checked. Other temperatures are nearly unchecked, and the cold values can be much lower still, as Si₃N₄'s was at 100 K.", "at_300_k_w_per_m_k": 1.23, "along_x_y_and_z_at_300_k_w_per_m_k": [1.22, 1.29, 1.19], "by_temperature_w_per_m_k": {"100 K": 0.515, "150 K": 0.788, "200 K": 0.987, "250 K": 1.13, "300 K": 1.23, "400 K": 1.37, "500 K": 1.46, "600 K": 1.51}}, "dielectric_response": {"method": "Perturbation theory in r²SCAN+rVV10 by our DFT code, on a shifted 2×2×2 mesh, with the ions' part from the harmonic modes at Γ. One soft mode can dominate that part in a cell.", "known_error": "These weren't themselves checked against measurements. In 356 oxide cells both constants were a median 2% above those of a method in VASP, whose static constant erred by about 25% against measured oxides. That one was 1.6 to 1.8 times too high for five of nine films with much La or Zr, and only 0.4 to 0.6 of the four highest measured constants, those of Nb₂O₅, SrTa₂O₆, LaLuO₃ and a bismuth borate.", "electronic_dielectric_constant": 3.32, "static_dielectric_constant": 8.41, "mean_born_charges_e": {"Mg": 2.08, "N": -2.25, "O": -1.94, "Si": 3.08}}, "run_times": ["r²SCAN+rVV10 relaxation, perturbation theory with a field and Allen–Feldman sums in our DFT code (101 atoms): 347 s on 16 vCPUs (AMD EPYC)."]}